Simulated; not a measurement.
{"formula": "Bi2PdO4", "space_group": "P4/ncc", "property": "surface energy and band edges", "of": {"face": "(1 1 1)", "termination": "half a plane of Bi, with O at 0.09 Å, O at 1.03 Å, BiPdO at 1.45 Å, O at 1.86 Å, half a plane of Bi at 2.13 Å and O at 2.23 Å beneath it as cut"}, "method": {"name": "r²SCAN on a slab, with HSE06 for the band edges that are marked so", "program": "dft", "known_error": "In our tests on ten faces, ionisation energies were on average 0.4 eV off in HSE06 and 0.8 in r²SCAN, and up to 1.1 and 1.7 too low (MgO), and seven faces' affinities 0.3 and 0.4 eV off on average, and up to 0.9 and 1.2; the surface energy is untested."}, "notes": ["The cut isn't flat, but goes round some atoms.", "The slab is bare and stoichiometric. A learned potential (PET-OMat) chose its cut and starting positions, from which r²SCAN relaxed it, with its middle held. A reconstruction may have been missed."], "caution": "The crystal's structure or ground state is in some doubt; see the notes after the results.", "values": {"surface_energy_J_per_m2": 0.65, "ionisation_energy_eV": 3.63, "electron_affinity_eV": 3.37, "ionisation_energy_hse06_eV": 4.37, "electron_affinity_hse06_eV": 2.91, "gap_at_face_eV": 0.26, "tensile_surface_stress_averaged_over_directions_N_per_m": 0.8, "outer_atoms_move_out_from_slab_middle_A": {"Bi": -0.31}}, "structure": {"origin_choice": 2, "cell": {"a": 8.654, "c": 5.948}, "sites": [["Bi", "8f", 0.0787, 0.9213, 0.25], ["Pd", "4c", 0.25, 0.25, 0.0811], ["O", "16g", 0.0432, 0.1406, 0.0879]], "relaxed_in": "r²SCAN", "starting_structure": "a measured one from the Crystallography Open Database", "slab": {"atoms": 140, "thickness_A": 21.3, "surface_cell": {"a": 10.5, "b": 10.5, "gamma": 71.3}}}, "ground_state": {"method": "r²SCAN", "program": "dft", "energy_above_hull_meV_per_atom": 0, "magnetic_order": "none"}, "notes_on_the_results": {"notes": ["Relaxing forms new Bi–O bonds of 2.14 Å in place of severed ones.", "The cut breaks 11.5 Bi–O (2.15 to 2.33 Å) bonds per nm², besides 3.8 Bi–O (2.82 Å) contacts, for the two new faces together.", "The values leave out spin–orbit coupling, which takes the crystal's gap from 0.26 to 0.25 eV, and can move both band edges.", "The remaining notes are on the crystal's structure and ground state.", "The ground state's band edges weren't searched for again with spin–orbit coupling, so its gap with that may be too wide.", "In r²SCAN, a gap as narrow as this crystal's is often half the real one, or less."]}, "run_times": {"this_property": ["The learned potential PET-OMat, first guess at the structure, which DFT may not use (28 atoms): 10 s on 4 vCPUs (AMD EPYC).", "The learned potential PET-OMat, screening and relaxations of candidate slabs, 4 runs: from 2.2 min (at most 128 atoms, 1 face) to 11 min (at most 128 atoms, 12 faces) on 16 vCPUs (AMD EPYC), summing to 23 min.", "r²SCAN relaxation in a fixed cell, 6 runs (cell with vacuum): from 22 s (56 atoms, 9 k-points, 6 steps) to 3.4 min (140 atoms, 9 k-points, 5 steps) on 16 vCPUs, summing to 8.1 min.", "r²SCAN single point, 8 runs (cell with vacuum): from 16 s (56 atoms, 6 k-points) to 2.1 min (140 atoms, 9 k-points) on 16 vCPUs (AMD EPYC), summing to 6.2 min.", "r²SCAN single point, 4 runs: from 28 s (56 atoms, 4 k-points, cell with vacuum) to 41 s (28 atoms, 72 k-points) on 4 vCPUs (AMD EPYC), summing to 2.1 min.", "r²SCAN single point with band energies, 3 runs (cell with vacuum): from 60 s (84 atoms, 16 k-points, bands at 11 k-points) to 4.1 min (140 atoms, 9 k-points, bands at 14 k-points) on 16 vCPUs (AMD EPYC), summing to 6.7 min.", "r²SCAN single point with band energies (28 atoms, 54 k-points, bands at 1 k-point): 18 s on 4 vCPUs (AMD EPYC).", "HSE06 single point with band energies (28 atoms, 54 k-points, bands at 3 k-points): 47 s on 32 vCPUs (AMD EPYC).", "HSE06 single point, 3 runs (cell with vacuum): from 78 s (56 atoms, 4 k-points) to 4.8 min (84 atoms, 4 k-points) on 16 vCPUs (AMD EPYC), summing to 7.8 min.", "Together these used 14 vCPU-hours.", "These runs were for 3 cuts of its faces together."]}}